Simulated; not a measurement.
{"formula": "CaBi2Ta2O9", "space_group": "Cmc2_1", "property": "point defect", "of": {"defect": "Ca vacancy"}, "method": {"name": "HSE06 supercell at one k-point, with the atoms held where r²SCAN left them after a search in PBEsol, and corrected for its size", "program": "VASP 6.6.1, with our DFT code for the band gap and the permittivities, and pydefect 0.10.1 for the correction", "known_error": "This sort of defect wasn't checked systematically, but donors' levels deeper than 0.1 eV were 0.3 eV from measured ones on average, and anion vacancies' 0.5 eV; it binds localised holes less deeply than our study in r²SCAN, by up to 2 eV in the widest gaps."}, "notes": ["Charges from +2 to −2 were calculated, in a supercell of 112 atoms whose images lie 11.0 Å apart. There, at one mean-value k-point, away from Γ, VASP relaxed 41 defect structures with PBEsol, and then, with r²SCAN, the best at each charge that the defect held. A relaxation stops, often at its first step in the second functional, once it is predicted to gain under 4 meV more in the first or 8 meV in the second, and that gain is counted. One that runs out of steps may have up to 50 meV left. The size correction (after Kumagai and Oba) uses a static permittivity of 55 to 68 by axis.", "At a charge of 0 or above, the vacancy's holes can bond the anions around it in many ways. So further starting structures brought those anions together, or moved one towards the empty site. The most promising new structures, if any, were also relaxed in r²SCAN, and count where it finds them clearly lower. A still lower one isn't ruled out.", "Only the nearest neighbours are listed, so longer bonds may be left out.", "In such a compound of Bi and Ta, HSE06's gap may be too wide as well as too narrow, and the levels' depths err with it.", "The remaining notes are on the crystal's structure and ground state.", "With spin–orbit coupling a gap in r²SCAN is usually too narrow, so it needn't be nearer the real one than the gap without."], "caution": "Some of these results are doubtful; see the notes after them.", "values": {"host_band_gap_eV": 4.25, "stable_charges": null, "transition_levels": [{"charges": "+2/+1", "above_valence_band_eV": null, "below_conduction_band_eV": null}, {"charges": "+1/-2", "above_valence_band_eV": null, "below_conduction_band_eV": null}]}, "structure": {"cell": {"a": 25.101, "b": 5.435, "c": 5.491}, "sites": [["Ca", "4a", 0, 0.2447, 0], ["Bi", "8b", 0.1989, 0.2213, 0.0418], ["Ta", "8b", 0.0815, 0.2525, 0.4659], ["O", "4a", 0, 0.3274, 0.4297], ["O", "8b", 0.0615, 0.0371, 0.7342], ["O", "8b", 0.0858, 0.4483, 0.1515], ["O", "8b", 0.1543, 0.1722, 0.4522], ["O", "8b", 0.251, 0.484, 0.2635]], "relaxed_in": "r²SCAN", "starting_structure": "a measured one from the Crystallography Open Database"}, "ground_state": {"method": "r²SCAN", "program": "our DFT code", "energy_above_hull_meV_per_atom": 0, "magnetic_order": "none"}, "notes_on_the_results": {"notes": ["VASP then ran HSE06 on four of the defect's structures and on the perfect cell, with the atoms held. Those are the states that were stable in r²SCAN or might become so, and the hybrid hasn't tested any other charge. The valence-band top is the perfect cell's highest level, moved by r²SCAN's step from its k-point to the true top, and the gap of 4.3 eV is HSE06's by our DFT code. These values leave out spin–orbit coupling, which narrows the ground state's gap by 0.15 eV.", "As the Fermi level rises through the gap, the defect's charge seems to go from +2 to +1, then −2. (+2/+1) isn't settled, and came out 0.42 eV above the valence-band top and 3.84 eV below the conduction-band bottom. (+1/−2) isn't settled: at a charge of 0, a further hole may well be held like the one before it, but this method can't show by how much. The charge of +1 may not be stable at all, since the state at a charge of 0 may lie lower.", "Counting from the valence-band top, the study from r²SCAN's energies, in the same gap, has (+2/+1) at 0.31 eV; (+1/−1) unsettled at 0.73 eV; (−1/−2) at 0.86 eV. That study's energy at a charge of −1 isn't plain r²SCAN's, whose self-interaction tends to spread a carrier. The trapped hole's energy is taken from its orbital, as calculated in the same structure without that carrier. Not all of that study's levels are settled.", "At a charge of −2, its 8 nearest O (at first 2.36 to 2.56 Å away) move about 0.1 Å outwards. At a charge of +1, with one unpaired electron and 93% of the atoms' spin on two O, one O atom nearby moves 1.1 Å, and then has 1 O at 1.35 Å, while one other O atom moves 0.9 Å towards the site. At a charge of +2, one O atom nearby moves 1.8 Å, and then has 2 O at 1.49 Å.", "At a charge of +2, HSE06 leaves a force of 1.5 eV/Å, net of any in the perfect cell, on an atom, so that state might gain up to some tenths of an eV by relaxing. With self-interaction taken out, the study in r²SCAN traps a hole 0.86 eV from the valence-band top, at a charge of −1. Methods can differ by half an eV or more on such a carrier, even on one structure.", "These further numbers aren't settled. By HSE06's own states, at +2, +1, −1 and −2, (+1/−2) lies 0.79 eV above the valence-band top.", "The study in r²SCAN has these doubts, which the hybrid hasn't tested. With the Fermi level at the valence-band top, Bi on Ca's site and a distant vacancy of Bi together cost 3.0 eV less, so there this vacancy may turn into such a pair.", "The remaining notes are on the crystal's structure and ground state.", "Learned potentials relaxed some other structures of this formula and put them higher, and DFT didn't calculate them, so one may still be lower.", "Without spin–orbit coupling, a wide gap in r²SCAN of an oxide of Bi is typically within about 10% of the measured edge of absorption."]}, "run_times": {"this_property": ["Our DFT code, r²SCAN single point (28 atoms, 36 k-points): 22 s on 4 vCPUs (AMD EPYC).", "Our DFT code, HSE06 single point with band energies (28 atoms, 20 k-points, bands at 2 k-points): 2.3 min on 16 vCPUs (AMD EPYC).", "Our DFT code, r²SCAN single point with band energies (28 atoms, 72 k-points, bands at 4 k-points): 21 s on 16 vCPUs (AMD EPYC).", "Our DFT code, r²SCAN DFPT Γ-point phonons, permittivity and Born charges with their ground state (28 atoms, 36 k-points, further k-points of its own for the field's response): 5.5 min on 4 vCPUs (Intel Xeon 6975P-C).", "Our DFT code, r²SCAN DFPT Γ-point phonons with their ground state (28 atoms, 100 k-points): 2.7 min on 16 vCPUs (AMD EPYC).", "pydefect, finite-size charge corrections, 39 runs: 2 to 5 s each on 4 vCPUs (AMD EPYC), summing to 98 s.", "Its runs, timed or not, include those on the perfect crystal, and the semilocal search for the defect's structures."]}}